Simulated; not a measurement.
{"formula": "Sr2Ca2IrO6", "space_group": "C2", "property": "refractive index and optical absorption", "method": {"name": "r²SCAN by independent particles, moved to HSE06's gap, without excitons, local fields, phonons or spin–orbit coupling", "program": "dft"}, "notes": ["Optical spectrum by independent particles, in the DFT code with r²SCAN, without excitons, local fields, phonons or spin–orbit coupling. Every transition is moved up by 1.21 eV, which makes the least direct gap 1.28 eV, as in HSE06. That is also its band gap.", "Coordinates of k are in the reciprocal axes of the conventional cell.", "The remaining notes are on the crystal's structure and ground state.", "The ground state's two gaps alone don't show whether spin–orbit coupling has inverted the bands.", "The magnetic orders were compared without spin–orbit coupling, which is strong on Ir, and can change which is lowest.", "r²SCAN can choose the wrong magnetic order, or give one to a crystal that really has none."], "caution": "Some of these results are doubtful; see the notes after them.", "values": {"refractive_index_at_589_nm": null, "onset_of_direct_absorption_at_1_per_μm_eV": null}, "structure": {"cell": {"a": 9.468, "b": 9.608, "c": 6.675, "beta": 92.47}, "sites": [["Sr", "2a", 0, 0, 0], ["Sr", "2b", 0, 0.2333, 0.5], ["Sr", "4c", 0.1792, 0.5499, 0.6376], ["Ca", "2a", 0, 0.3652, 0], ["Ca", "2b", 0, 0.8668, 0.5], ["Ca", "4c", 0.1743, 0.6865, 0.1424], ["Ir", "4c", 0.2478, 0.8658, 0.7533], ["O", "4c", 0.0617, 0.7595, 0.8054], ["O", "4c", 0.0691, 0.4752, 0.2945], ["O", "4c", 0.1359, 0.0383, 0.6739], ["O", "4c", 0.1363, 0.1957, 0.1673], ["O", "4c", 0.2329, 0.8007, 0.4625], ["O", "4c", 0.238, 0.422, 0.9584]], "relaxed_in": "r²SCAN", "starting_structure": "a calculated one from the Materials Project"}, "ground_state": {"method": "r²SCAN", "program": "dft", "energy_above_hull_meV_per_atom": 21, "magnetic_order": "ferromagnetic", "kind_of_order_is_decided_in_this_method": false}, "notes_on_the_results": {"notes": ["The unshifted direct gap is under 0.15 eV. The dipoles grow as one over that gap, and a shift doesn't shrink them, so the absorption near the edge can be far too high. So none of the figures in these notes is given as a value.", "The transition across r²SCAN's least direct gap, at the zone-boundary point k = (0, 1, 0), is forbidden or nearly so: its Kane energy 2|p|²/m is under 0.01 eV. No transition at that point up to 3.0 eV higher has a mean Kane energy of 1 eV.", "Averaged over polarisations, absorption reaches 1 per μm (10⁴ cm⁻¹) at 1.31 eV, which is 0.03 eV above the band gap of 1.28 eV, and 10 per μm at 1.51 eV. At 589 nm (2.10 eV) it is 2.7 per μm.", "Some polarisation reaches 1 per μm at 1.29 eV, and at 1.39 eV all of them do, a spread of 0.10 eV. The first polarisation lies at 12° from c and the last at 10° from a, 66° apart.", "Up to 8 eV, the mean ε₂ has 5 peaks, of which the lowest in energy and the most prominent are 6.5 at 1.7 eV, 1.4 at 3.9 eV, 1.6 at 4.7 eV and 5.2 at 7.1 eV.", "With the ions held, the mean permittivity is 5.35 in the static limit, for a long-wave index of 2.31 and a birefringence of 0.215. At 589 nm the mean refractive index is 1.41 (0.98 along b, 1.31 nearly perpendicular to the ab plane and 1.81 at 3° from a), with a birefringence of 0.832. That photon's energy lies above the direct gap, so the index there is the real part of a complex one, and can change fast with the wavelength. The mean index rises by 0.5648 from 656 to 486 nm, for an Abbe number of 0.7, which doesn't count, since the crystal absorbs at or near those wavelengths.", "Sunlight (AM1.5G) offers 36.4 mA/cm² above the band gap of 1.28 eV, of which a film 500 nm thick on a mirror, with no reflection at its front, absorbs 25.9. With only the radiative loss of a perfect absorber with that gap, the film's efficiency would be 23.2%.", "The shift exceeds the gap that it corrects, so the strength of the absorption near the edge is uncertain. In a magnet one shift for all transitions is crude, and those within an ion's own shell, which colour many such crystals, are missing. If p, d or f levels of Ir form a band edge, spin–orbit coupling mixes them, which can brighten a weak or forbidden transition, though not one that parity forbids, and can shrink the spread between polarisations.", "HSE06 can hold up moments and open a false gap in a compound of a 4d or 5d metal that is really a metal, as many ruthenates and molybdates are.", "The remaining notes are on the crystal's structure and ground state.", "The magnetic order is undecided, since the lowest states are too close to rank with confidence.", "The gap depends on the order: in r²SCAN and on the same k-points, another state, with opposed spins and no net moment, has a gap of 0.27 eV.", "Without a U, the gap in r²SCAN of a compound with moments on an open d shell can be several times too narrow."], "on_the_method": {"known_error": "Our tests don't cover a spectrum that fails its checks."}}, "run_times": {"this_property": ["HSE06 single point with band energies (22 atoms, 3×3×3 k-mesh, bands at 6 k-points, spin-polarised): 1.7 min on 16 vCPUs (AMD EPYC).", "r²SCAN single point with independent-particle optics, 2 runs (22 atoms, 384 k-points, spin-polarised): 5.1 min (1 k-point for the optics, 76 empty bands) and 50 min (116 empty bands) on 16 vCPUs (AMD EPYC).", "Together these used 15 vCPU-hours."]}}